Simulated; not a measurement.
{"formula": "SrGa2S4", "space_group": "Fddd", "property": "the electronic and static permittivities, Born charges and optical vibrations at Γ", "method": {"name": "the dielectric response, starting from the crystal as relaxed in LDA", "program": "our DFT code", "run_in": "LDA", "as_run": ["Our DFT code calculated the response to a field and the vibrations at Γ by perturbation theory in LDA, for the relaxed crystal. The k-mesh may be coarse for the vibrations. It wasn't refined further, since a small error in their forces would change the static permittivity by under 4%."], "by_quantity": ["birefringence: LDA, of the electrons alone, at long wavelengths; in size", "refractive index: LDA, of the electrons alone, at long wavelengths"], "in_general": "Perturbation theory gives the electronic permittivity and, except in most magnets, the Born charges. Where it can't take the ground state's functional, another stands in. Harmonic vibrations give the ions' part. Against measurements, r²SCAN's electronic permittivity was typically 5% off (HSE06's 2%), at worst 31% high or 66% low, and the top frequency 3%. Across 120 crystals, r²SCAN's static permittivity was typically 4% off below 20, and 21% above. Our DFT code gives the electrons' response and force constants. A repeat uses VASP. Our own scripts take slopes where runs give only forces or Berry phases, impose symmetry and sum rules, find the modes, and apply Gonze and Lee's formulas."}, "notes": ["Our DFT code calculated the response to a field and the vibrations at Γ by perturbation theory in LDA, for the relaxed crystal. The k-mesh may be coarse for the vibrations. It wasn't refined further, since a small error in their forces would change the static permittivity by under 4%."], "structure": {"origin_choice": 2, "cell": {"a": 12.016, "b": 20.143, "c": 20.417}, "sites": [["Sr", "8a", 0.125, 0.125, 0.125], ["Sr", "8b", 0.125, 0.125, 0.625], ["Sr", "16g", 0.125, 0.125, 0.3731], ["Ga", "32h", 0.085, 0.3045, 0.2497], ["Ga", "32h", 0.1242, 0.2616, 0.7506], ["S", "32h", 0.0013, -0.0001, 0.9158], ["S", "32h", 0.0014, 0.2504, 0.6661], ["S", "32h", 0.0013, 0.3436, 0.4989], ["S", "32h", 0.0153, 0.0808, 0.7512]], "relaxed_in": "LDA", "starting_structure": "a calculated one from the Materials Project"}, "values": {"electronic_permittivity": 5.72, "static_permittivity": 9.3, "refractive_index": 2.392, "birefringence": 0.257, "lowest_optical_vibration_at_Γ_in_cm⁻¹": 59, "highest_vibration_at_Γ_without_the_longitudinal_shift_in_cm⁻¹": 407, "highest_vibration_at_Γ_with_the_longitudinal_shift_in_cm⁻¹": 407}, "notes_on_the_results": {"notes": ["Electronic permittivity ε∞, with the ions held: 6.35 along a, 5.68 along b and 5.12 along c, with a mean of 5.72. Well below the gap and above the vibrations, the mean gives a refractive index of 2.392, and the birefringence is 0.257.", "Born charges in e, as means over directions, with their range over an element's sites: Sr +2.50 to +2.52, Ga +2.51 to +2.58, S −1.95 to −1.86.", "Static permittivity, with the ions free and the cell held: 10.1 along a, 9.75 along b and 8.00 along c, with a mean of 9.29. Of the 3.58 that the ions add to the mean, 0.53 comes from the vibration at 217 cm⁻¹ (kinetic energy 75% S, 13% Ga and 12% Sr). The lowest vibration that adds 0.1 or more is at 105 cm⁻¹ (42% Sr, 38% Ga and 20% S), and adds 0.12. The polar vibrations' mean frequency, weighted by what each adds and taken over inverse squares, is 198 cm⁻¹. That leaves out those under 93 cm⁻¹, which together add only 0.09.", "Optical vibrations at Γ, without the longitudinal shift, run from 59 to 407 cm⁻¹, and number 165. The lowest one's kinetic energy is 59% Ga and 37% S, and the highest one's 70% S and 30% Ga. With the field that a long polar wave brings, the polar vibrations reach 403 cm⁻¹ at most, so the highest frequency is still the 407 of one that isn't polar."]}, "run_times": {"this_calculation": ["Our DFT code, LDA DFPT Γ-point phonons, permittivity and Born charges with their ground state (56 atoms, 16 k-points, further k-points of its own for the field's response): 11 min on 16 vCPUs (AMD EPYC)."]}}